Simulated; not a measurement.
{"series": "NH2N*, on the clean faces of conductors", "what_changes": "the face", "about": "These values are gathered from the members' own records, and the series may have further members that aren't given here. A pair of members is compared in the methods that have both. The methods disagree on it if two put it in opposite orders, each by more than any stated margin, and it's otherwise too close to tell if one is within that margin. Signs are counted likewise. A percentage is null where the mean size is within the margin. Agreement between methods doesn't show that they're right.", "quantities": [{"quantity": "the energy of 2 NH3(g) → NH2N* + 2 H2(g), in eV", "methods_and_checks": ["Plane-wave PAW DFT. rev-vdW-DF2 made the structures and vibrations, from starts that learned potentials proposed, and r²SCAN+rVV10, optB88-vdW and RPBE are single points on those structures. optB88-vdW is close kin to rev-vdW-DF2, so their agreement shows little, and RPBE has no dispersion, so it binds large fragments too weakly. A star marks what is adsorbed. Each fragment is alone in its cell on a clean face, where a film that grows is crowded and rough. Energies are electronic, with no zero-point energy unless they say so. Against 9 binding energies of H, O and small molecules on Ru, Rh and Ir, derived from measurements, the mean absolute error was 0.33 eV (29% of the mean size) in rev-vdW-DF2, 0.49 (43%) in r²SCAN+rVV10, 0.33 (29%) in optB88-vdW and 0.29 (25%) in RPBE. In rev-vdW-DF2, all of them were too strong. RPBE's error is mostly that of NH₃ and two alkanes, which it binds too weakly or not at all. In rev-vdW-DF2, 7 differences between them of over 0.2 eV (0.61 on average) were 25% off, and 100% had the right sign. So rev-vdW-DF2 missed our pass mark (0.2 eV and 25%, with differences under 50% off and 85% right in sign). Trends between faces are barely tested. No measured case had a halogen, a precursor or a large ligand, or was on Mo or a compound."], "members": [{"member": "Cu(111)", "rev-vdW-DF2": 2.17, "r²SCAN+rVV10": 2.22, "optB88-vdW": 2.14, "RPBE": 2.92}, {"member": "HfN(100)", "rev-vdW-DF2": 1.06, "r²SCAN+rVV10": 0.94, "optB88-vdW": 0.86, "RPBE": 1.78}, {"member": "Ir(100)", "rev-vdW-DF2": 0.73, "r²SCAN+rVV10": 0.8, "optB88-vdW": 0.72, "RPBE": 1.51}, {"member": "Ir(111)", "rev-vdW-DF2": 1.05, "r²SCAN+rVV10": 1.16, "optB88-vdW": 1.06, "RPBE": 1.87}, {"member": "Ir(211)", "rev-vdW-DF2": 0.46, "r²SCAN+rVV10": 0.54, "optB88-vdW": 0.47, "RPBE": 1.16}, {"member": "Mo(110)", "rev-vdW-DF2": -0.33, "r²SCAN+rVV10": -0.26, "optB88-vdW": -0.35, "RPBE": 0.54}, {"member": "Mo(111)", "rev-vdW-DF2": 0.07, "r²SCAN+rVV10": 0.19, "optB88-vdW": 0.08, "RPBE": 1.05}, {"member": "Mo(321)", "rev-vdW-DF2": -0.24, "r²SCAN+rVV10": -0.19, "optB88-vdW": -0.24, "RPBE": 0.62}, {"member": "Ni(111)", "rev-vdW-DF2": 0.98, "r²SCAN+rVV10": 1.21, "optB88-vdW": 0.97, "RPBE": 1.82}, {"member": "Pt(111)", "rev-vdW-DF2": 1.37, "r²SCAN+rVV10": 1.37, "optB88-vdW": 1.39, "RPBE": 2.26}, {"member": "Rh(100)", "rev-vdW-DF2": 0.87, "r²SCAN+rVV10": 0.93, "optB88-vdW": 0.88, "RPBE": 1.75}, {"member": "Rh(111)", "rev-vdW-DF2": 0.93, "r²SCAN+rVV10": 1.03, "optB88-vdW": 0.93, "RPBE": 1.74}, {"member": "Rh(211)", "rev-vdW-DF2": 0.86, "r²SCAN+rVV10": 1.0, "optB88-vdW": 0.85, "RPBE": 1.62}, {"member": "Ru(0001)", "rev-vdW-DF2": 0.47, "r²SCAN+rVV10": 0.51, "optB88-vdW": 0.51, "RPBE": 1.43}, {"member": "Ru(10-11)", "rev-vdW-DF2": 0.43, "r²SCAN+rVV10": 0.52, "optB88-vdW": 0.44, "RPBE": 1.31}, {"member": "Ru(10-15)", "rev-vdW-DF2": 0.42, "r²SCAN+rVV10": 0.49, "optB88-vdW": 0.47, "RPBE": 1.5}, {"member": "TiN(100)", "rev-vdW-DF2": 1.89, "r²SCAN+rVV10": 1.88, "optB88-vdW": 1.7, "RPBE": 2.55}, {"member": "W(110)", "rev-vdW-DF2": -0.48, "r²SCAN+rVV10": -0.5, "optB88-vdW": -0.47, "RPBE": 0.39}, {"member": "β-Mo₂N(001)", "rev-vdW-DF2": 0.25, "r²SCAN+rVV10": 0.41, "optB88-vdW": 0.23, "RPBE": 1.26}, {"member": "ε-TaN(10-11)", "rev-vdW-DF2": -0.48, "r²SCAN+rVV10": -0.47, "optB88-vdW": -0.59, "RPBE": 0.29}], "agreement": {"margin": 0.05, "all methods but RPBE": {"on_each_member's_sign": {"agree": 20, "disagree": 0}, "on_each_pair's_order": {"agree": 173, "disagree": 3, "too_close_to_tell": 14}}, "all methods": {"on_each_member's_sign": {"agree": 16, "disagree": 4}, "on_each_pair's_order": {"agree": 170, "disagree": 5, "too_close_to_tell": 15}}, "r²SCAN+rVV10 against rev-vdW-DF2": {"on_each_member's_sign": {"agree": 20, "disagree": 0}, "on_each_pair's_order": {"agree": 174, "disagree": 3, "too_close_to_tell": 13}, "mean_difference": 0.065, "mean_absolute_difference_as_percent_of_the_mean_size": 10.3, "mean_absolute_difference_in_changes_between_members_as_percent_of_their_mean_size": 9.9}, "optB88-vdW against rev-vdW-DF2": {"on_each_member's_sign": {"agree": 20, "disagree": 0}, "on_each_pair's_order": {"agree": 175, "disagree": 2, "too_close_to_tell": 13}, "mean_difference": -0.0215, "mean_absolute_difference_as_percent_of_the_mean_size": 5.0, "mean_absolute_difference_in_changes_between_members_as_percent_of_their_mean_size": 7.6}, "RPBE against rev-vdW-DF2": {"on_each_member's_sign": {"agree": 16, "disagree": 4}, "on_each_pair's_order": {"agree": 172, "disagree": 1, "too_close_to_tell": 17}, "mean_difference": 0.845, "mean_absolute_difference_as_percent_of_the_mean_size": 108.7, "mean_absolute_difference_in_changes_between_members_as_percent_of_their_mean_size": 14.9}}}]}